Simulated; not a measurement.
{"formula": "Zr6CO", "space_group": "R32", "property": "surface energy and work function", "of": {"face": "(0 0 0 1)", "terminations": ["O, with 3 Zr at 1.29 Å beneath it as cut", "3 Zr, with C at 1.31 Å, 3 Zr at 2.67 Å and C at 4.02 Å beneath it as cut"]}, "method": {"name": "r²SCAN on a slab", "program": "dft", "known_error": "In our r²SCAN tests, work functions were 0.2 eV too low on average and up to 0.7 (37 faces of 16 crystals), and five elements' mean surface energies within 21% of measurement; compounds' are untested."}, "notes": ["The surface stress is rough: in our test on one face of a metal, it went from 0.8 to 1.9 N/m with the mesh and the thickness.", "The cut breaks 32.1 Zr–Zr (3.16 to 3.29 Å) and 10.7 Zr–O (2.30 Å) bonds per nm², for the two new faces together.", "The slab's two sides differ, so its energy and stress are their means, and any pair of numbers is in the order of the terminations.", "The slab is bare and stoichiometric. A learned potential (PET-OMat) chose its cut and starting positions, from which r²SCAN relaxed it, with its middle held. A reconstruction may have been missed, and no other thickness was tried."], "caution": "The crystal's structure or ground state is in some doubt; see the notes after the results.", "values": {"mean_surface_energy_J_per_m2": 1.8, "work_function_eV": [3.94, 4.22], "mean_tensile_surface_stress_averaged_over_directions_N_per_m": 0.8, "outer_atoms_move_out_from_slab_middle_A": [{"O": -0.38}, {"Zr": -0.05}]}, "structure": {"cell": {"a": 5.693, "c": 31.79}, "sites": [["Zr", "9d", 0.3444, 0, 0], ["Zr", "9e", 0.3447, 0, 0.5], ["Zr", "18f", 0.003, 0.6547, 0.4172], ["C", "6c", 0, 0, 0.2908], ["O", "6c", 0, 0, 0.126]], "relaxed_in": "r²SCAN", "starting_structure": "a calculated one, made by putting other elements into a structure from the Materials Project or the Crystallography Open Database and relaxing it with the learned potential PET-OMat", "slab": {"atoms": 16, "thickness_A": 10.6, "surface_cell": {"a": 5.69, "b": 5.69, "gamma": 120.0}}}, "ground_state": {"method": "r²SCAN", "program": "dft", "energy_above_hull_meV_per_atom": 51, "magnetic_order": "none"}, "notes_on_the_results": {"notes": ["Another cut of this face gives 1.82 J/m², as the mean of its two sides.", "The remaining notes are on the crystal's structure and ground state.", "Another structure of this formula, one from Alexandria in space group P-31c, lies 12 meV per atom below the crystal."]}, "run_times": {"this_property": ["The learned potential PET-OMat, first guess at the structure, which DFT may not use (16 atoms): 7 s on 4 vCPUs (Intel Xeon).", "The learned potential PET-OMat, screening and relaxations of candidate slabs, 4 runs: from 67 s (at most 112 atoms, 1 face) to 6.1 min (at most 112 atoms, 14 faces) on 16 vCPUs (AMD EPYC), summing to 10 min.", "r²SCAN relaxation in a fixed cell (16 atoms, 49 k-points, cell with vacuum, 5 steps): 42 s on 4 vCPUs (Intel Xeon 6975P-C).", "r²SCAN relaxation in a fixed cell, 4 runs (cell with vacuum): from 72 s (32 atoms, 28 k-points, 5 steps) to 13 min (112 atoms, 14 k-points, 8 steps) on 16 vCPUs, summing to 26 min.", "r²SCAN single point, 10 runs: from 17 s (16 atoms, 100 k-points, cell with vacuum) to 4.8 min (96 atoms, 25 k-points, cell with vacuum) on 16 vCPUs (AMD EPYC), summing to 21 min.", "Together these used 15 vCPU-hours.", "These runs were for 5 cuts of its faces together."]}}